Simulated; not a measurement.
{"formula": "ZrRhPt", "space_group": "P6_3/mmc", "property": "optical response and colour of a metal", "method": {"name": "r²SCAN", "program": "dft", "known_error": "In our tests on 21 metals, its reflectance near 633 nm missed the measured one by 4 percentage points in the median, but by 19 to 28 in copper, TiN and AuAl₂, and in an earlier test by 38 in VN."}, "notes": ["The spectrum is that of independent particles, without local fields or spin–orbit coupling. The free electrons' damping isn't calculated, but taken as 0.1 eV. The transitions between bands are smeared by 0.1 eV, and their lifetimes, which would smooth peaks and dips, are left out.", "A reflectance is a flat surface's at normal incidence, and the colour is that of its mirror reflection in daylight. They and ε are means over polarisations. The film is free-standing and has that mean ε, and the sunlight is AM1.5G. The sphere is far smaller than the wavelength, and a value for a range is a mean over photon energy.", "The lowest plasmon is taken as the first energy at which ε₁ rises through zero with an ε₂ under 2, or under 5 if that zero is sharp. The strongest peak of energy loss can lie far higher. Over 8 eV ε₁ often grazes zero, so the plasmon can be many eV wide, and another zero could have counted. Its energy hasn't been tested against measurement."], "values": {"unscreened_plasma_energy_of_free_electrons_eV": 3.91, "least_unscreened_plasma_energy_over_polarisations_eV": 3.72, "polarisation_of_plasmon_and_onset": "along c", "lowest_plasmon_eV": 9.47, "interband_onset_eV": null, "reflectance_percent": {"450 nm": 55, "550 nm": 56, "633 nm": 56, "650 nm": 55}, "permittivity_at_633_nm": {"ε1": 13, "ε2": 30}, "interband_ε2": {"0.5 eV": 62, "0.75 eV": 35, "1 eV": 20, "1.25 eV": 20, "1.5 eV": 18, "2 eV": 30, "3 eV": 21, "5 eV": 17}, "colour_CIELAB": {"L*": 79, "a*": 0, "b*": 0, "C*": 1}, "sunlight_absorbed_by_an_opaque_piece_percent": 45, "daylight_through_a_10_nm_film_percent": 15, "width_of_hyperbolic_range_eV": 0.0, "absorption_of_a_small_sphere_in_water_um2_per_um3": {"400 to 700 nm": 9.3, "700 to 1350 nm": 4.6}, "mean_interband_ε2_from_800_to_2500_nm": 28}, "structure": {"cell": {"a": 4.549, "c": 5.529}, "sites": [["Zr", "2c", "1/3", "2/3", 0.25], ["Rh", "2d", "1/3", "2/3", 0.75], ["Pt", "2a", 0, 0, 0]], "relaxed_in": "r²SCAN", "starting_structure": "a calculated one from the Alexandria database"}, "ground_state": {"method": "r²SCAN", "program": "dft", "energy_above_hull_meV_per_atom": 54, "magnetic_order": "none"}, "notes_on_the_results": {"notes": ["The free electrons' plasma energy is 3.91 eV (3.7 across c and 4.3 along c). The plasmon is given for light polarised along c, where the crystal conducts best. That polarisation's ε₁ first rises through zero at 0.69 eV, but with an ε₂ of 38 that is too damped to count as a plasmon. The lowest zero that is sharp, or has little loss, is the plasmon at 9.47 eV.", "Up to 8 eV, the mean ε₂ of the transitions between bands has a local peak of 30 at 2.0 eV. For light polarised along c, the ε₂ of the transitions between bands is already over 1 at 0.3 eV, the lowest energy that is looked at, so no onset is given. A clear window, in which it stays under 1 just above the plasmon, is looked for only where the plasmon lies under 5 eV.", "At 633 nm, depending on the polarisation, it reflects 57% across c and 53% along c, a contrast of 4 points.", "Between 0.5 and 5 eV, a small sphere of it in water absorbs with its most prominent peak at 1.24 eV, where its cross-section for each volume is 5.3 μm² per μm³ and ε is 6.1 + 16i for the polarisation that absorbs most. By 5 eV that cross-section has risen further, to 33. The sphere's plasmon needs ε₁ near −3.5 and a small ε₂.", "From 3.80 eV to 4.62 eV, ε₁ is negative for one polarisation and positive for another, and that is the widest of several such stretches. But to count as hyperbolic it has to be larger in size than ε₂ in both, and no such range is 0.05 eV wide. Within that stretch it comes nearest at 4.24 eV, where ε is 3.1 + 15i across c and −4.5 + 13i along c."]}, "run_times": {"this_property": ["r²SCAN single point with independent-particle optics (6 atoms, 800 k-points, 109 bands, k·p interpolation between the k-points): 80 s on 4 vCPUs (AMD EPYC)."]}}